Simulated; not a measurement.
{"fragment": "SiCl2F", "formula": "SiCl2F", "face": "CoSi₂(110)", "about": "Part of a network of reactions for the thermal atomic layer deposition of CoSi2 on itself. The slab was cut from the crystal at rev-vdW-DF2's lattice (a = 5.349 Å), and is 7.6 Å thick, with its lowest 60% of atoms held and Co and Si outermost. In rev-vdW-DF2 its surface energy is 16% above that of the lowest face that was tried, (111), at chemical potentials midway between those of the film's equilibria with its two neighbouring solids. In rev-vdW-DF2's tests of this slab with Cl, CO and an adatom, a finer k-mesh than the energies' moved an energy of adsorption by up to 0.03 eV (1.8%), a wider cell (where the site was the same) by 0.02 eV (1.3%), and more held layers by 0.03 eV (1.8%), where the percentages are of those energies' mean size.", "method": "Plane-wave PAW DFT. rev-vdW-DF2 made the structures and vibrations, from starts that learned potentials proposed, and r²SCAN+rVV10, optB88-vdW and RPBE are single points on those structures. optB88-vdW is close kin to rev-vdW-DF2, so their agreement shows little, and RPBE has no dispersion, so it binds large fragments too weakly. A star marks what is adsorbed. Each fragment is alone in its cell on a clean face, where a film that grows is crowded and rough. Energies are electronic, with no zero-point energy unless they say so. The slab is Co30Si60, with its lowest 54 atoms held, in a cell of 1.21 nm² by 25 Å, with a dipole correction. Its k-mesh is 2×2 shifted for structures and 3×3 shifted for energies, which are extrapolated from a Gaussian smearing of 0.2 eV. Each energy had a search for lower electronic states. rev-vdW-DF2's also tested for a magnet, and the other methods have spin only where it found one. Free molecules and solids were relaxed in rev-vdW-DF2 too, in cells and meshes of their own, and each method has one cutoff for them and the slab. Atoms count as bonded within 1.22 times the sum of their covalent radii plus 0.1 Å, and hollows of different stacking aren't told apart. Wavenumbers are with the slab held still, so by the reduced mass the stretch of a bond to one of its atoms is too low, by up to about half where that atom is much the lighter.", "search": "The learned potential PET-MAD relaxed 112 starts, which were made by docking it at random sites. It then tried 64 changes to the lowest. Another learned potential relaxed 144 more starts. DFT relaxed 5 of the proposed structures.", "known_errors": ["Against 9 binding energies of H, O and small molecules on Ru, Rh and Ir, derived from measurements, the mean absolute error was 0.33 eV (29% of the mean size) in rev-vdW-DF2, 0.49 (43%) in r²SCAN+rVV10, 0.33 (29%) in optB88-vdW and 0.29 (25%) in RPBE. In rev-vdW-DF2, all of them were too strong. RPBE's error is mostly that of NH₃ and two alkanes, which it binds too weakly or not at all. In rev-vdW-DF2, 7 differences between them of over 0.2 eV (0.61 on average) were 25% off, and 100% had the right sign. So rev-vdW-DF2 missed our pass mark (0.2 eV and 25%, with differences under 50% off and 85% right in sign). Trends between faces are barely tested. No measured case had a halogen, a precursor or a large ligand, or was on Mo or a compound.", "A random 75 early fragments were searched again, about three times as hard and from another seed. In rev-vdW-DF2 that found a state over 0.1 eV lower (3% of a mean formation energy) in 6 of them, by at most 0.8 eV. The larger ones among them had had about 50 to 65 starts on PET-MAD, where later ones have 112."], "first_starts_that_became_something_else_on_PET-MAD": {"SiClF* + Cl*": 8, "SiF* + 2 Cl*": 1, "SiCl* + Cl* + F*": 1, "SiCl2* + F*": 1}, "formation_energy_eV": {"reaction": "HF(g) + SiH4(g) + 2 HCl(g) → SiCl2F* + 3.5 H2(g)", "rev-vdW-DF2": -3.84, "r²SCAN+rVV10": -4.12, "optB88-vdW": -3.94, "RPBE": -2.75, "range": "1.37 eV, 37% of their mean size (0.28 eV without RPBE)", "signs": "agree"}, "in_rev-vdW-DF2": {"bonded": "Si to 1 Co", "bonds_to_the_slab_Å": {"Si2–Co(s)": [2.22]}, "own_bonds_Å": {"F1–Si2": 1.61, "Si2–Cl3": 2.14, "Si2–Cl4": 2.14}, "bader_charge_e": -0.2, "bader_charges_e": {"F1": -0.85, "Si2": 2.07, "Cl3": -0.71, "Cl4": -0.71}, "work_function_eV": {"clean": 5.09, "with_it": 5.5}, "d_band_centre_of_the_bonded_atoms_when_clean_eV": -1.17, "largest_move_of_a_slab_atom_Å": 0.18, "wavenumbers_cm-1": "26 28 35 103 109 157 178 231 299 435 440 835", "poses_and_their_eV_above_it_on_the_structures_mesh": [["Si to 1 Co", 0.0], ["Si to 1 Co; Cl to 1 Co", 0.02]], "structure_Å": "F1 0.00 0.00 3.30; Si2 1.05 0.35 2.13; Cl3 1.68 2.32 2.71; Cl4 2.76 -0.78 2.73; Co(s) 0.40 0.12 0.03"}, "run_times": ["a search for a fragment's poses with the learned potential PET-MAD (94 atoms): 761 s on 16 vCPUs (AMD EPYC).", "relaxations with a learned potential, and not DFT (94 atoms): 27 s on one shared H100.", "rev-vdW-DF2 relaxation of a slab, 6 runs (90 to 94 atoms): 25 to 259 s each on 16 vCPUs (AMD EPYC, Intel Xeon).", "rev-vdW-DF2 single point on a slab, with a search for lower electronic states, 4 runs (90 to 94 atoms): 59 to 470 s each on 16 vCPUs (AMD EPYC, Intel Xeon).", "r²SCAN+rVV10 single point on a slab, with a search for lower electronic states, 2 runs (90 to 94 atoms): 132 to 151 s each on 16 vCPUs (AMD EPYC).", "optB88-vdW single point on a slab, with a search for lower electronic states, 2 runs (90 to 94 atoms): 145 to 154 s each on 16 vCPUs (Intel Xeon).", "RPBE single point on a slab, with a search for lower electronic states, 2 runs (90 to 94 atoms): 38 to 71 s each on 16 vCPUs (AMD EPYC, Intel Xeon).", "rev-vdW-DF2 force constants of an adsorbate by finite differences in the DFT code (94 atoms): 378 s on 16 vCPUs (AMD EPYC)."]}